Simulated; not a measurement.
{"formula": "Sb16Se3", "space_group": "R-3m", "property": "surface energy and work function", "of": {"face": "(1 0 -1 4)", "terminations": ["Sb, with Sb at 0.17 Å, Sb at 0.34 Å, Se at 0.50 Å and Sb at 1.01 Å beneath it as cut", "Se, with Sb at 1.02 Å beneath it as cut"]}, "method": {"name": "r²SCAN+rVV10 on a slab", "program": "dft", "known_error": "In our r²SCAN tests, work functions were 0.2 eV too low on average and up to 0.7 (37 faces of 16 crystals), and five elements' mean surface energies within 21% of measurement; compounds' are untested."}, "notes": ["The surface stress is rough: in our test on one face of a metal, it went from 0.8 to 1.9 N/m with the mesh and the thickness.", "Layers, chains or molecules can stay where the learned potential left them, with forces under the limit, so the outer atoms' moves are unsure.", "The cut isn't flat, but goes round some atoms.", "The slab's two sides differ, so its energy and stress are their means, and any pair of numbers is in the order of the terminations.", "The slab is bare and stoichiometric. A learned potential (PET-OMat) chose its cut and starting positions, from which r²SCAN+rVV10 relaxed it, with its middle held. A reconstruction may have been missed, and no other thickness was tried.", "The values leave out spin–orbit coupling."], "caution": "The crystal's structure or ground state is in some doubt; see the notes after the results.", "values": {"mean_surface_energy_J_per_m2": 0.5, "work_function_eV": [4.39, 4.39], "mean_tensile_surface_stress_averaged_over_directions_N_per_m": 0.8, "outer_atoms_move_out_from_slab_middle_A": [{"Sb": -0.08}, {"Se": -0.32}]}, "structure": {"cell": {"a": 4.266, "c": 107.559}, "sites": [["Sb", "6c", 0, 0, 0.0515], ["Sb", "6c", 0, 0, 0.1021], ["Sb", "6c", 0, 0, 0.1595], ["Sb", "6c", 0, 0, 0.2096], ["Sb", "6c", 0, 0, 0.2675], ["Sb", "6c", 0, 0, 0.3173], ["Sb", "6c", 0, 0, 0.4211], ["Sb", "6c", 0, 0, 0.4713], ["Se", "3a", 0, 0, 0], ["Se", "6c", 0, 0, 0.3628]], "relaxed_in": "r²SCAN+rVV10", "starting_structure": "a guess, made by putting other elements into another crystal's structure, and relaxing or resizing it with learned potentials", "slab": {"atoms": 57, "thickness_A": 11.0, "surface_cell": {"a": 4.27, "b": 36.19, "gamma": 90.0}}}, "ground_state": {"method": "r²SCAN+rVV10", "program": "dft", "energy_above_hull_meV_per_atom": 13, "magnetic_order": "none"}, "notes_on_the_results": {"notes": ["The cut breaks 4.5 Sb–Sb (2.90 Å) and 2.6 Sb–Se (2.85 to 3.01 Å) bonds per nm², besides 5.8 Sb–Sb (3.38 to 3.42 Å) and 2.6 Sb–Se (3.41 Å) contacts, for the two new faces together.", "Another cut of this face gives 0.49 J/m², as the mean of its two sides.", "The remaining notes are on the crystal's structure and ground state.", "The ground state's bands, in r²SCAN+rVV10, touch or overlap only slightly, and that functional can close a real gap."]}, "run_times": {"this_property": ["The learned potential PET-OMat, first guess at the structure, which DFT may not use (19 atoms): 7 s on 4 vCPUs (AMD EPYC).", "The learned potential PET-OMat, screening and relaxations of candidate slabs, 4 runs: from 78 s (at most 112 atoms, 1 face) to 5.5 min (at most 112 atoms, 14 faces) on 16 vCPUs, summing to 12 min.", "r²SCAN+rVV10 relaxation in a fixed cell, 4 runs (cell with vacuum): from 34 s (19 atoms, 81 k-points, 6 steps) to 6.5 min (57 atoms, 9 k-points, 15 steps) on 16 vCPUs (AMD EPYC), summing to 12 min.", "r²SCAN+rVV10 single point, 7 runs: from 18 s (19 atoms, 169 k-points, cell with vacuum) to 3.6 min (76 atoms, 26 k-points, cell with vacuum) on 16 vCPUs (AMD EPYC), summing to 14 min.", "Together these used 10 vCPU-hours.", "These runs were for 4 cuts of its faces together."]}}